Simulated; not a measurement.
{"formula": "K2EuSiSe5", "space_group": "P2_1/c", "property": "relaxed structure and ground state", "method": {"name": "r²SCAN+rVV10", "program": "dft", "in_general": "The crystal is relaxed with density functional theory in a plane-wave PAW code, using r²SCAN+rVV10, with spin. That is r²SCAN, a meta-GGA functional, with the nonlocal rVV10 term for dispersion forces. DFT starts from a learned potential's guess (PET-MAD or PET-OMat) where that lies near the starting structure, and from the starting structure too where the guess goes far. A few collinear magnetic orders are tried wherever a moment survives, and the relaxation keeps the starting symmetry unless such an order lowers it. All this is at 0 K, for perfectly ordered crystals, without zero-point energy, spin–orbit coupling or a Hubbard U.", "caveats": ["r²SCAN can make the volume of a compound of divalent Eu 5% too small. It also binds trivalent Eu too weakly, by about 0.6 eV for each Eu atom beyond its usual error, in our test against measurement."]}, "notes": ["r²SCAN can make the volume of a compound of divalent Eu 5% too small. It also binds trivalent Eu too weakly, by about 0.6 eV for each Eu atom beyond its usual error, in our test against measurement."], "caution": "Some of these results are doubtful; see the notes after them.", "structure": {"cell": {"a": 11.621, "b": 9.776, "c": 8.822, "beta": 91.28}, "sites": [["K", "4e", 0.0535, 0.1985, 0.0364], ["K", "4e", 0.196, 0.5555, 0.8681], ["Eu", "4e", 0.4855, 0.2308, 0.1004], ["Si", "4e", 0.2525, 0.02, 0.792], ["Se", "4e", 0.0739, 0.5141, 0.1941], ["Se", "4e", 0.2466, 0.6293, 0.496], ["Se", "4e", 0.2868, 0.2406, 0.8531], ["Se", "4e", 0.3997, 0.5393, 0.1376], ["Se", "4e", 0.4151, 0.5629, 0.6652]], "relaxed_in": "r²SCAN+rVV10", "starting_structure": "a measured one from the Crystallography Open Database", "before_relaxation": {"space_group": "P2_1/c", "cell": {"a": 11.669, "b": 9.844, "c": 8.917, "beta": 91.58}, "sites": [["K", "4e", 0.0602, 0.1973, 0.0443], ["K", "4e", 0.1959, 0.5581, 0.8718], ["Eu", "4e", 0.4838, 0.2337, 0.1029], ["Si", "4e", 0.2526, 0.0218, 0.7879], ["Se", "4e", 0.0742, 0.5159, 0.1947], ["Se", "4e", 0.2427, 0.622, 0.4944], ["Se", "4e", 0.2855, 0.2404, 0.8495], ["Se", "4e", 0.3977, 0.5405, 0.139], ["Se", "4e", 0.4063, 0.5638, 0.6556]]}}, "values": {"volume_Å3_per_atom": 27.83, "density_g_per_cm3": 4.33, "formation_energy_eV_per_atom": -1.283, "cohesive_energy_eV_per_atom": 3.79, "band_gap_eV": 0.43, "least_direct_gap_eV": 0.43, "magnetic_order": "ferromagnetic", "net_spin_moment_μB_per_formula_unit": 7.0, "largest_atomic_spin_moment_μB": 6.83}, "measured": ["Measured at 171 K: a = 11.669 Å, b = 9.844 Å, c = 8.917 Å and β = 91.58° (Evenson and Dorhout, Inorganic Chemistry, 2001; COD 4319632). The relaxed volume is 2.1% smaller. In the measured cell, the relaxed fractional coordinates put every atom within 0.14 Å of its measured place. One Se atom's nearest Se in the measured crystal lies at 2.43 Å, and in the relaxed one those two lie 2.52 Å apart. Either the calculation or the measurement may be at fault, since published coordinates are often much less sure than the cell."], "notes_on_the_results": {"notes": ["Relaxed K₂EuSiSe₅: space group P2_1/c, 36 atoms in the primitive cell, 27.83 Å³ per atom, 4.33 g/cm³", "Neighbours: K1 has 8 Se at 3.21 to 3.93 Å, 1 Si at 3.64 Å and 1 K at 3.87 Å. K2 has 7 Se at 3.15 to 3.42 Å. Eu has 9 Se at 3.04 to 3.39 Å. Si has 4 Se (2 at 2.26, 1 at 2.28 and 1 at 2.32 Å) [SiSe₄ tetrahedron, angles 99 to 115°]. Se1 has 1 Si at 2.26 Å and 6 K at 3.24 to 3.75 Å. Se2 has 1 Si at 2.32 Å, 1 Se at 2.52 Å (Si–Se–Se 105°), 4 K at 3.33 to 3.93 Å and 1 Eu at 3.39 Å. Se3 has 1 Si at 2.26 Å, 2 Eu at 3.14 and 3.26 Å and 3 K (1 at 3.21, 1 at 3.26 and 1 at 3.90 Å). Se4 has 1 Si at 2.28 Å, 1 Se at 2.91 Å, 3 Eu (1 at 3.20, 1 at 3.24 and 1 at 3.37 Å) and 1 K at 3.32 Å. Se5 has 2 Se at 2.52 and 2.91 Å, 3 Eu (1 at 3.04, 1 at 3.09 and 1 at 3.10 Å) and 1 K at 3.15 Å.", "DFT ends in this structure both from the starting structure and from a learned potential's guess.", "Formation energy: −1.283 eV per atom, from bcc K (space group Im-3m), distorted bcc Eu (space group Cmme, antiferromagnetic in r²SCAN+rVV10), Si (space group Fd-3m) and trigonal Se (space group P3_121).", "Magnetism: undecided, since the lowest states are too close to rank with confidence. One has opposed spins and no net moment, and the results here are for another, which is ferromagnetic, with a net moment of 7.00 μB per formula unit (μ₀M = 0.326 T). The moments within atomic spheres, whose radii are about 0.4 of each atom's shortest bond and so grow with it, are Eu 6.83 μB.", "This is the lowest state found from 13 collinear starts. On the structure relaxed from parallel spins, rougher runs with fewer k-points give the states these energies in meV per Eu, by the share of Eu–Eu pairs that are opposed: parallel, 0; none at 4.43 Å, none at 4.86 Å and all at 11.62 Å, 0.0; none at 4.43 Å, all at 4.86 Å and none at 11.62 Å, +0.2; none at 4.43 Å, all at 4.86 Å and all at 11.62 Å, +0.2; all at 4.43 Å, none at 4.86 Å and none at 11.62 Å, +0.8. The list leaves out further states, from +0.4 up.", "Band gap (r²SCAN+rVV10): 0.43 eV, direct, at a point near k = (0.3, 0, 0.25). Both edges belong to the majority spin. The valence bands are as high at the zone-boundary point k = (0.5, 0, 0), to within 0.01 eV. But r²SCAN puts europium's filled 4f states too high, so the real gap may be much wider. Here k is in the reciprocal axes of the conventional cell."], "on_the_method": {"caveats": ["The valence bands are as high at the zone-boundary point k = (0.5, 0, 0), to within 0.01 eV. But r²SCAN puts europium's filled 4f states too high, so the real gap may be much wider."]}}, "run_times": {"this_calculation": ["The learned potential PET-OMat, first guess at the structure, which DFT may not use (36 atoms): 8 s on 4 vCPUs (Intel Xeon).", "r²SCAN+rVV10 single point, 23 runs (spin-polarised): from 14 s (36 atoms, 12 k-points, light settings) to 3.6 min (36 atoms, 64 k-points) on 16 vCPUs, summing to 22 min.", "r²SCAN+rVV10 relaxation, 2 runs (36 atoms, spin-polarised): 2.9 min (12 k-points, 6 steps) and 6.1 min (24 k-points, 9 steps) on 16 vCPUs (Intel Xeon).", "r²SCAN+rVV10 single point with band energies, 3 runs (36 atoms, 54 k-points, spin-polarised): from 2.0 min (bands at 47 k-points) to 5.9 min (bands at 71 k-points) on 16 vCPUs, summing to 13 min.", "Together these used 12 vCPU-hours."]}}